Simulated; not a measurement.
{"formula": "Ag6Zn2Ga3", "space_group": "R-3m", "property": "relaxed structure and formation energy", "method": {"name": "r²SCAN", "program": "dft", "known_error": "On alloys and other crystals with few anions or none in our tests, it missed measured formation enthalpies by 0.05 eV per atom and volumes by 1.5% on average. Its competing phases and elements may have used any of our builds. Put on one zero, their energies agreed within 0.13 meV per atom in nine of ten, but about one magnetic run in fifty ended in another state."}, "notes": ["A learned potential took the relaxation's first steps, and DFT finished it. No distortion of lower symmetry was looked for, except any that an order of spins or orbitals brings, so the crystal may be unstable against one.", "The hull is built from a list of measured and predicted phases of these elements, in the same method. Most of those were relaxed by a learned potential and then loosely by DFT, which in a few left the potential's cell as it was.", "In our tests the cohesive energies of 22 transition metals missed by 0.4 eV per atom on average, and a compound carries its elements' errors in proportion.", "The states at the Fermi level are averaged over about 0.1 eV.", "A label such as Ag1 counts that element's sites, in the structure's order.", "The formation energy is relative to fcc Ag, hcp Zn and α-Ga.", "Our list of phases has no other structure of this formula, so none was compared."], "values": {"formation_energy_eV_per_atom": 0.024, "energy_above_hull_meV_per_atom": 56, "cohesive_energy_eV_per_atom": 2.58, "band_gap_eV": 0.0, "states_at_fermi_level_per_eV_per_atom": 0.27, "unenhanced_sommerfeld_coefficient_mJ_per_K2_per_mol_of_atoms": 0.64, "density_g_per_cm3": 8.98, "volume_Å3_per_atom": 16.59, "magnetic_order": "none", "dimensions_of_bonding": 3, "is_polar": false, "nearest_neighbours_Å": {"Ag–Zn": 2.74, "Ag–Ga": 2.83}, "neighbours": {"Ag1": "3 Zn at 2.75 Å, 3 Ga at 2.84 Å and 6 Ag at 2.92 Å [cuboctahedron]", "Ag2": "3 Zn at 2.74 Å and 9 Ag at 2.92 Å [cuboctahedron]", "Ag3": "6 Ga at 2.83 Å and 6 Ag at 2.92 Å [cuboctahedron]", "Zn": "6 Ag (3 at 2.74 and 3 at 2.75 Å) and 6 Zn at 2.92 Å [cuboctahedron]", "Ga1": "6 Ag at 2.83 Å and 6 Ga at 2.92 Å [cuboctahedron]", "Ga2": "6 Ag (3 at 2.83 and 3 at 2.84 Å) and 6 Ga at 2.92 Å [cuboctahedron]"}, "lowest_mixture_of_other_formulas": [{"formula": "Ag4ZnGa", "space_group": "Pnma", "share_of_atoms": 0.744, "formation_energy_eV_per_atom": -0.036, "structure_is_from": "Alexandria"}, {"formula": "Ga", "share_of_atoms": 0.149}, {"formula": "Ag6Zn7", "space_group": "R-3m", "share_of_atoms": 0.107, "formation_energy_eV_per_atom": -0.052, "structure_is_from": "Alexandria"}], "energy_above_that_mixture_meV_per_atom": 56}, "structure": {"cell": {"a": 2.919, "c": 74.188}, "sites": [["Ag", "6c", 0, 0, 0.0921], ["Ag", "6c", 0, 0, 0.1827], ["Ag", "6c", 0, 0, 0.364], ["Zn", "6c", 0, 0, 0.4548], ["Ga", "3a", 0, 0, 0], ["Ga", "6c", 0, 0, 0.272]], "relaxed_in": "r²SCAN", "before_relaxation": {"source": "a calculated one from the Alexandria database", "space_group": "R-3m", "cell": {"a": 2.961, "c": 75.081}, "sites": [["Ag", "6c", 0, 0, 0.0923], ["Ag", "6c", 0, 0, 0.1827], ["Ag", "6c", 0, 0, 0.364], ["Zn", "6c", 0, 0, 0.455], ["Ga", "3a", 0, 0, 0], ["Ga", "6c", 0, 0, 0.2719]]}}, "notes_on_the_results": {"notes": ["No lower state came from starting with parallel spins."]}, "run_times": {"relaxation_and_ground_state": ["The learned potential PET-MAD, first guess at the structure, which DFT may not use (11 atoms): 17 s on 4 vCPUs (AMD EPYC).", "r²SCAN single point, 5 runs (11 atoms): from 13 s (196 k-points, light settings) to 29 s (625 k-points) on 4 vCPUs (Intel Xeon), summing to 84 s.", "r²SCAN relaxation, 2 runs (11 atoms, 4 steps): 10 s (256 k-points) and 13 s (625 k-points) on 16 vCPUs (AMD EPYC).", "r²SCAN single point with band energies (11 atoms, 361 k-points, bands at 136 k-points): 7 s on 16 vCPUs (AMD EPYC).", "Together these used 15 vCPU-minutes."]}}